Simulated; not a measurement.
{"formula": "NdAl2Ge2", "space_group": "P-3m1", "property": "plasma frequency and Fermi velocity", "method": {"name": "r²SCAN", "program": "Our DFT code and BoltzTraP2 26.3.1", "known_error": "In our tests on 28 metals, its plasma frequencies missed the measured ones by 13% in the median and were mostly too high, most of all in the magnets Fe and FeSn, at 1.7 and 2.6 times the measured."}, "notes": ["BoltzTraP2 interpolated the bands from 238 irreducible k-points. The sums over the Fermi surface are at 300 K, without spin–orbit coupling. The plasma frequency is Drude's, unscreened. All electrons are taken to have one mean free path λ, which isn't calculated. Correlations that make electrons heavier are left out.", "The remaining notes are on the crystal's structure and ground state.", "Nd is calculated as trivalent, with its 4f electrons held in the core, so their moment and levels are left out. Its PAW file is pslibrary's, regenerated with an added f projector that was set by agreement with VASP."], "structure": {"cell": {"a": 4.267, "c": 6.892}, "sites": [["Nd", "1a", 0, 0, 0], ["Al", "2d", "1/3", "2/3", 0.3605], ["Ge", "2d", "1/3", "2/3", 0.7314]], "relaxed_in": "r²SCAN", "starting_structure": "a measured one from the Crystallography Open Database"}, "values": {"plasma_frequency_eV": 4.64, "rms_fermi_velocity_1e5_m_per_s": 7.75, "resistivity_times_mean_free_path_1e-16_ohm_m2": 18.5, "lowest_plasma_frequency_eV": 2.05, "highest_plasma_frequency_eV": 5.5, "resistivity_times_mean_free_path_along_best_axis_1e-16_ohm_m2": 13.4, "resistivity_times_mean_free_path_along_worst_axis_1e-16_ohm_m2": 79.5}, "ground_state": {"method": "r²SCAN", "program": "our DFT code", "energy_above_hull_meV_per_atom": 0, "magnetic_order_without_4f_moments": "none"}, "notes_on_the_results": {"notes": ["The plasma frequency is 5.50 eV in the ab plane and 2.05 along c, with a root mean square of 4.64.", "The resistivity times λ is 13.4 × 10⁻¹⁶ Ω m² in the ab plane and 79.5 along c, with a harmonic mean of 18.5."]}, "run_times": {"this_property": ["Our DFT code, r²SCAN single point with band energies, 3 runs (5 atoms, 450 k-points): from 8 s (bands at 94 k-points) to 13 s (bands at 238 k-points) on 4 vCPUs (AMD EPYC), summing to 33 s.", "BoltzTraP2, band interpolation and Boltzmann transport, 2 runs (5 atoms, 3 bands): 7 s (94 irreducible k-points) and 9 s (238 irreducible k-points) on 4 vCPUs (AMD EPYC).", "Together these used 3.3 vCPU-minutes."]}}